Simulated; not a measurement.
{"material": "amorphous P₀.₈Y₀.₂O₂.₃ on GaN", "family": "amorphous insulators on GaN and silicon carbide", "design": {"channel": "GaN", "host": "P", "guest": "Y", "share": 0.2, "nitrogen": 0}, "what": "one periodic stack of amorphous P₀.₈Y₀.₂O₂.₃ and GaN(0001), with two interfaces", "formula": "Ga120Y7H18N120O87P27", "method": "Quenched from the melt with the learned potential PET-MAD, and partly relaxed in r²SCAN with the channel's inner planes held. The barriers use this stack's line-up, HSE06 edges for the channel, and dielectric-dependent PBE0 edges for the vibrating glass. The channel is two mirrored halves, whose backs are capped with hydrogen and face each other across a gap.", "check_against_measurements": {"summary": "Barriers for holes were compared with 18 photoemission values from three groups, mostly of simple oxides on GaN. A change of insulator within one group's values was 0.63 eV off, against 1.03 eV for predicting no change, but among the metal oxides alone it was hardly better than predicting no change. Barriers for electrons failed the same check (1.6 eV off, no better than no change), and oxynitrides, the interface's own dipole and the other properties are unchecked.", "properties": {"barrier for holes": {"bar": "missed, with an error in a change of 0.63 eV, where 0.5 was allowed and predicting no change gives 1.03", "least_change_taken_as_resolved": "0.65 eV"}}, "failed": {"barrier for electrons": "an error in a change of 1.63 eV, against a bar of 0.50 and 1.60 for predicting no change"}}, "known_limit": "Against 12 measured cases on GaN and SiC, ten of this method's conduction edges were within about 0.8 eV, as often high as low. MgO's was about 3 eV too low, and that of an oxide of Al and Ti 1.5 eV too high. So a change in the barrier for electrons between insulators was no better than predicting none.", "caveats": ["By our own rule, a cell is partly crystallised if its cations' strongest Bragg peak is over half a perfect crystal's. Glassy ones have 0.15 to 0.4 of it, and some lie between.", "The hybrid's gaps of these glasses can miss those of real films by about 2 eV either way. Silica's is 9.9 eV against a measured 8.9 (Afanas'ev and Stesmans, 2000), and MgO's barriers on GaN are 2.3 eV for holes and 0.1 for electrons, against a measured 1.2 and 2.8 (Supardan and colleagues, 2019)."], "quench_ps": 14.1, "partly_crystallised": false, "strongest_bragg_peak_of_the_cations": 0.228, "barriers_ev": {"electrons": 5.779, "holes": 0.341}, "r2scan_gap_at_one_k_point_ev": 0.211, "largest_force_left_ev_angstrom": 0.035, "structure_from_learned_potential": {"lattice_angstrom": [[9.567, 5.524, 0.0], [-9.567, 5.524, 0.0], [0.0, 0.0, 48.096]], "sites_fractional": [["Ga", 0.9981, 0.4958, 0.5828], ["Ga", 0.1653, 0.8356, 0.577], ["Ga", 0.004, 0.0199, 0.5834], ["Ga", 0.1591, 0.3129, 0.5859], ["Ga", 0.3316, 0.6686, 0.5819], ["Ga", 0.3347, 0.1641, 0.5826], ["Ga", 0.4935, 0.497, 0.5815], ["Ga", 0.6644, 0.8314, 0.5807], ["Ga", 0.5094, 0.0067, 0.5809], ["Ga", 0.6745, 0.3336, 0.5842], ["Ga", 0.8261, 0.6671, 0.5846], ["Ga", 0.8545, 0.1678, 0.587], ["N", 0.1622, 0.6666, 0.5699], ["N", 0.3361, 0.9979, 0.5688], ["N", 0.178, 0.165, 0.5674], ["N", 0.3268, 0.4981, 0.5709], ["N", 0.4986, 0.8343, 0.5696], ["N", 0.5045, 0.3327, 0.572], ["N", 0.6616, 0.662, 0.569], ["N", 0.8279, 0.9951, 0.5691], ["N", 0.6754, 0.1706, 0.5697], ["N", 0.8355, 0.507, 0.5707], ["N", 0.9972, 0.8394, 0.5735], ["N", 0.006, 0.3372, 0.5695], ["Ga", 0.1655, 0.6646, 0.5286], ["Ga", 0.3351, 0.0015, 0.5282], ["Ga", 0.1681, 0.1674, 0.5284], ["Ga", 0.331, 0.4983, 0.5299], ["Ga", 0.5, 0.8337, 0.5288], ["Ga", 0.5012, 0.3329, 0.5298], ["Ga", 0.666, 0.6659, 0.5288], ["Ga", 0.8327, 0.0011, 0.5292], ["Ga", 0.6697, 0.1683, 0.5298], ["Ga", 0.8334, 0.5006, 0.5298], ["Ga", 0.9976, 0.8345, 0.5295], ["Ga", 0.0003, 0.3324, 0.5298], ["N", 0.0, 0.5, 0.5161], ["N", 0.1667, 0.8333, 0.5161], ["N", 0.0, 0.0, 0.5161], ["N", 0.1667, 0.3333, 0.5161], ["N", 0.3333, 0.6667, 0.5161], ["N", 0.3333, 0.1667, 0.5161], ["N", 0.5, 0.5, 0.5161], ["N", 0.6667, 0.8333, 0.5161], ["N", 0.5, 0.0, 0.5161], ["N", 0.6667, 0.3333, 0.5161], ["N", 0.8333, 0.6667, 0.5161], ["N", 0.8333, 0.1667, 0.5161], ["Ga", 0.0, 0.5, 0.4754], ["Ga", 0.1667, 0.8333, 0.4754], ["Ga", 0.0, 0.0, 0.4754], ["Ga", 0.1667, 0.3333, 0.4754], ["Ga", 0.3333, 0.6667, 0.4754], ["Ga", 0.3333, 0.1667, 0.4754], ["Ga", 0.5, 0.5, 0.4754], ["Ga", 0.6667, 0.8333, 0.4754], ["Ga", 0.5, 0.0, 0.4754], ["Ga", 0.6667, 0.3333, 0.4754], ["Ga", 0.8333, 0.6667, 0.4754], ["Ga", 0.8333, 0.1667, 0.4754], ["N", 0.1667, 0.6667, 0.4621], ["N", 0.3333, 1.0, 0.4621], ["N", 0.1667, 0.1667, 0.4621], ["N", 0.3333, 0.5, 0.4621], ["N", 0.5, 0.8333, 0.4621], ["N", 0.5, 0.3333, 0.4621], ["N", 0.6667, 0.6667, 0.4621], ["N", 0.8333, 1.0, 0.4621], ["N", 0.6667, 0.1667, 0.4621], ["N", 0.8333, 0.5, 0.4621], ["N", 0.0, 0.8333, 0.4621], ["N", 1.0, 0.3333, 0.4621], ["Ga", 0.1667, 0.6667, 0.4214], ["Ga", 0.3333, 1.0, 0.4214], ["Ga", 0.1667, 0.1667, 0.4214], ["Ga", 0.3333, 0.5, 0.4214], ["Ga", 0.5, 0.8333, 0.4214], ["Ga", 0.5, 0.3333, 0.4214], ["Ga", 0.6667, 0.6667, 0.4214], ["Ga", 0.8333, 1.0, 0.4214], ["Ga", 0.6667, 0.1667, 0.4214], ["Ga", 0.8333, 0.5, 0.4214], ["Ga", 0.0, 0.8333, 0.4214], ["Ga", 1.0, 0.3333, 0.4214], ["N", 0.0, 0.5, 0.4081], ["N", 0.1667, 0.8333, 0.4081], ["N", 0.0, 0.0, 0.4081], ["N", 0.1667, 0.3333, 0.4081], ["N", 0.3333, 0.6667, 0.4081], ["N", 0.3333, 0.1667, 0.4081], ["N", 0.5, 0.5, 0.4081], ["N", 0.6667, 0.8333, 0.4081], ["N", 0.5, 0.0, 0.4081], ["N", 0.6667, 0.3333, 0.4081], ["N", 0.8333, 0.6667, 0.4081], ["N", 0.8333, 0.1667, 0.4081], ["Ga", 0.0, 0.5, 0.3674], ["Ga", 0.1667, 0.8333, 0.3674], ["Ga", 0.0, 0.0, 0.3674], ["Ga", 0.1667, 0.3333, 0.3674], ["Ga", 0.3333, 0.6667, 0.3674], ["Ga", 0.3333, 0.1667, 0.3674], ["Ga", 0.5, 0.5, 0.3674], ["Ga", 0.6667, 0.8333, 0.3674], ["Ga", 0.5, 0.0, 0.3674], ["Ga", 0.6667, 0.3333, 0.3674], ["Ga", 0.8333, 0.6667, 0.3674], ["Ga", 0.8333, 0.1667, 0.3674], ["N", 0.1667, 0.6667, 0.3541], ["N", 0.3333, 1.0, 0.3541], ["N", 0.1667, 0.1667, 0.3541], ["N", 0.3333, 0.5, 0.3541], ["N", 0.5, 0.8333, 0.3541], ["N", 0.5, 0.3333, 0.3541], ["N", 0.6667, 0.6667, 0.3541], ["N", 0.8333, 1.0, 0.3541], ["N", 0.6667, 0.1667, 0.3541], ["N", 0.8333, 0.5, 0.3541], ["N", 0.0, 0.8333, 0.3541], ["N", 1.0, 0.3333, 0.3541], ["H", 0.3333, 1.0, 0.3329], ["H", 0.1667, 0.1667, 0.3329], ["H", 0.3333, 0.5, 0.3329], ["H", 0.5, 0.8333, 0.3329], ["H", 0.6667, 0.6667, 0.3329], ["H", 0.6667, 0.1667, 0.3329], ["H", 0.8333, 0.5, 0.3329], ["H", 0.0, 0.8333, 0.3329], ["H", 1.0, 0.3333, 0.3329], ["Ga", 1.0, 0.4969, 0.999], ["Ga", 0.1699, 0.8334, 0.0012], ["Ga", 0.0049, 0.9974, 0.9994], ["Ga", 0.1702, 0.3298, 0.9951], ["Ga", 0.3369, 0.6737, 0.9974], ["Ga", 0.3368, 0.166, 0.0014], ["Ga", 0.5095, 0.4943, 0.9998], ["Ga", 0.661, 0.8249, 0.0014], ["Ga", 0.4999, 0.0007, 0.0028], ["Ga", 0.669, 0.3368, 0.9995], ["Ga", 0.8351, 0.6696, 0.0027], ["Ga", 0.8318, 0.1651, 0.005], ["N", 0.1658, 0.6617, 0.0126], ["N", 0.3326, 0.9999, 0.0152], ["N", 0.1666, 0.1664, 0.0122], ["N", 0.3376, 0.5007, 0.0086], ["N", 0.5003, 0.8334, 0.0143], ["N", 0.5025, 0.3281, 0.0156], ["N", 0.6653, 0.6625, 0.015], ["N", 0.8335, 0.996, 0.0115], ["N", 0.6674, 0.1667, 0.0144], ["N", 0.8363, 0.502, 0.0129], ["N", 0.0044, 0.8342, 0.0142], ["N", 0.0041, 0.3302, 0.0119], ["Ga", 0.1668, 0.666, 0.0535], ["Ga", 0.3328, 0.0004, 0.0549], ["Ga", 0.1669, 0.1672, 0.0533], ["Ga", 0.334, 0.5003, 0.0522], ["Ga", 0.4993, 0.8327, 0.0544], ["Ga", 0.5005, 0.3326, 0.055], ["Ga", 0.6658, 0.6653, 0.0548], ["Ga", 0.8335, 0.9982, 0.0541], ["Ga", 0.6656, 0.1669, 0.055], ["Ga", 0.8337, 0.4998, 0.0539], ["Ga", 0.0013, 0.8338, 0.0545], ["Ga", 0.0026, 0.3344, 0.0538], ["N", 0.0, 0.5, 0.0673], ["N", 0.1667, 0.8333, 0.0673], ["N", 0.0, 0.0, 0.0673], ["N", 0.1667, 0.3333, 0.0673], ["N", 0.3333, 0.6667, 0.0673], ["N", 0.3333, 0.1667, 0.0673], ["N", 0.5, 0.5, 0.0673], ["N", 0.6667, 0.8333, 0.0673], ["N", 0.5, 0.0, 0.0673], ["N", 0.6667, 0.3333, 0.0673], ["N", 0.8333, 0.6667, 0.0673], ["N", 0.8333, 0.1667, 0.0673], ["Ga", 0.0, 0.5, 0.108], ["Ga", 0.1667, 0.8333, 0.108], ["Ga", 0.0, 0.0, 0.108], ["Ga", 0.1667, 0.3333, 0.108], ["Ga", 0.3333, 0.6667, 0.108], ["Ga", 0.3333, 0.1667, 0.108], ["Ga", 0.5, 0.5, 0.108], ["Ga", 0.6667, 0.8333, 0.108], ["Ga", 0.5, 0.0, 0.108], ["Ga", 0.6667, 0.3333, 0.108], ["Ga", 0.8333, 0.6667, 0.108], ["Ga", 0.8333, 0.1667, 0.108], ["N", 0.1667, 0.6667, 0.1213], ["N", 0.3333, 1.0, 0.1213], ["N", 0.1667, 0.1667, 0.1213], ["N", 0.3333, 0.5, 0.1213], ["N", 0.5, 0.8333, 0.1213], ["N", 0.5, 0.3333, 0.1213], ["N", 0.6667, 0.6667, 0.1213], ["N", 0.8333, 1.0, 0.1213], ["N", 0.6667, 0.1667, 0.1213], ["N", 0.8333, 0.5, 0.1213], ["N", 0.0, 0.8333, 0.1213], ["N", 1.0, 0.3333, 0.1213], ["Ga", 0.1667, 0.6667, 0.162], ["Ga", 0.3333, 1.0, 0.162], ["Ga", 0.1667, 0.1667, 0.162], ["Ga", 0.3333, 0.5, 0.162], ["Ga", 0.5, 0.8333, 0.162], ["Ga", 0.5, 0.3333, 0.162], ["Ga", 0.6667, 0.6667, 0.162], ["Ga", 0.8333, 1.0, 0.162], ["Ga", 0.6667, 0.1667, 0.162], ["Ga", 0.8333, 0.5, 0.162], ["Ga", 0.0, 0.8333, 0.162], ["Ga", 1.0, 0.3333, 0.162], ["N", 0.0, 0.5, 0.1753], ["N", 0.1667, 0.8333, 0.1753], ["N", 0.0, 0.0, 0.1753], ["N", 0.1667, 0.3333, 0.1753], ["N", 0.3333, 0.6667, 0.1753], ["N", 0.3333, 0.1667, 0.1753], ["N", 0.5, 0.5, 0.1753], ["N", 0.6667, 0.8333, 0.1753], ["N", 0.5, 0.0, 0.1753], ["N", 0.6667, 0.3333, 0.1753], ["N", 0.8333, 0.6667, 0.1753], ["N", 0.8333, 0.1667, 0.1753], ["Ga", 0.0, 0.5, 0.216], ["Ga", 0.1667, 0.8333, 0.216], ["Ga", 0.0, 0.0, 0.216], ["Ga", 0.1667, 0.3333, 0.216], ["Ga", 0.3333, 0.6667, 0.216], ["Ga", 0.3333, 0.1667, 0.216], ["Ga", 0.5, 0.5, 0.216], ["Ga", 0.6667, 0.8333, 0.216], ["Ga", 0.5, 0.0, 0.216], ["Ga", 0.6667, 0.3333, 0.216], ["Ga", 0.8333, 0.6667, 0.216], ["Ga", 0.8333, 0.1667, 0.216], ["N", 0.1667, 0.6667, 0.2293], ["N", 0.3333, 1.0, 0.2293], ["N", 0.1667, 0.1667, 0.2293], ["N", 0.3333, 0.5, 0.2293], ["N", 0.5, 0.8333, 0.2293], ["N", 0.5, 0.3333, 0.2293], ["N", 0.6667, 0.6667, 0.2293], ["N", 0.8333, 1.0, 0.2293], ["N", 0.6667, 0.1667, 0.2293], ["N", 0.8333, 0.5, 0.2293], ["N", 0.0, 0.8333, 0.2293], ["N", 1.0, 0.3333, 0.2293], ["H", 0.3333, 1.0, 0.2505], ["H", 0.1667, 0.1667, 0.2505], ["H", 0.3333, 0.5, 0.2505], ["H", 0.5, 0.8333, 0.2505], ["H", 0.6667, 0.6667, 0.2505], ["H", 0.6667, 0.1667, 0.2505], ["H", 0.8333, 0.5, 0.2505], ["H", 0.0, 0.8333, 0.2505], ["H", 1.0, 0.3333, 0.2505], ["P", 0.2404, 0.3761, 0.9302], ["Y", 0.0338, 0.307, 0.8242], ["O", 0.0253, 0.4189, 0.7629], ["O", 0.0062, 0.002, 0.7173], ["P", 0.9069, 0.8329, 0.946], ["Y", 0.0816, 0.4199, 0.6747], ["O", 0.6383, 0.7755, 0.8679], ["O", 0.0391, 0.2276, 0.6954], ["O", 0.4698, 0.0054, 0.9654], ["P", 0.7164, 0.4506, 0.7048], ["O", 0.8347, 0.5223, 0.9346], ["P", 0.3391, 0.872, 0.9514], ["O", 0.9773, 0.4269, 0.8537], ["O", 0.2225, 0.1473, 0.8639], ["O", 0.0085, 0.6571, 0.8347], ["O", 0.2134, 0.8448, 0.7388], ["O", 0.3161, 0.6866, 0.6193], ["O", 0.2025, 0.2665, 0.9054], ["Y", 0.6418, 0.5787, 0.8566], ["O", 0.0231, 0.1032, 0.8322], ["P", 0.5636, 0.4802, 0.7856], ["O", 0.892, 0.131, 0.738], ["O", 0.4003, 0.4124, 0.9357], ["O", 0.2386, 0.1031, 0.8119], ["O", 0.4333, 0.8834, 0.762], ["O", 0.81, 0.0079, 0.6912], ["O", 0.4213, 0.385, 0.7691], ["O", 0.3747, 0.7653, 0.715], ["O", 0.5187, 0.5471, 0.6239], ["P", 0.4702, 0.328, 0.9469], ["O", 0.0148, 0.1587, 0.6074], ["O", 0.5357, 0.5082, 0.8143], ["O", 0.5027, 0.0419, 0.619], ["O", 0.8635, 0.7224, 0.743], ["P", 0.4348, 0.2388, 0.6796], ["O", 0.1913, 0.1793, 0.7583], ["O", 0.7286, 0.3058, 0.9653], ["O", 0.4639, 0.3497, 0.6549], ["O", 0.9773, 0.7856, 0.9246], ["O", 0.0282, 0.8129, 0.7951], ["O", 0.246, 0.4243, 0.7457], ["O", 0.9085, 0.9721, 0.7747], ["P", 0.3106, 0.7875, 0.7404], ["O", 0.8003, 0.193, 0.6218], ["O", 0.7997, 0.8572, 0.9291], ["P", 0.8957, 0.6299, 0.908], ["O", 0.8274, 0.7142, 0.9663], ["O", 0.0045, 0.6196, 0.8934], ["O", 0.63, 0.6228, 0.7685], ["O", 0.2414, 0.645, 0.7579], ["O", 0.0059, 0.9693, 0.9609], ["P", 0.8479, 0.061, 0.7678], ["P", 0.5799, 0.0091, 0.7526], ["O", 0.4235, 0.3948, 0.8745], ["O", 0.3594, 0.2026, 0.9639], ["P", 0.7105, 0.6628, 0.7393], ["O", 0.2366, 0.5024, 0.9242], ["O", 0.8935, 0.4282, 0.8085], ["O", 0.9749, 0.4559, 0.6207], ["O", 0.6574, 0.7475, 0.7252], ["Y", 0.5961, 0.1045, 0.9201], ["O", 0.2094, 0.3576, 0.7956], ["O", 0.3078, 0.461, 0.6595], ["P", 0.6575, 0.8509, 0.9386], ["O", 0.2706, 0.8751, 0.6399], ["O", 0.3994, 0.7533, 0.8733], ["Y", 0.592, 0.8464, 0.6945], ["O", 0.8694, 0.1759, 0.7878], ["O", 0.6564, 0.8115, 0.6191], ["O", 0.783, 0.5375, 0.6806], ["O", 0.1214, 0.5078, 0.7151], ["O", 0.2027, 0.8594, 0.9634], ["O", 0.7669, 0.6221, 0.8961], ["P", 0.9029, 0.4891, 0.838], ["P", 0.2679, 0.3032, 0.8736], ["O", 0.6105, 0.7625, 0.9652], ["Y", 0.0708, 0.9331, 0.7557], ["P", 0.8497, 0.3943, 0.9441], ["P", 0.6668, 0.6973, 0.6351], ["O", 0.3056, 0.1936, 0.6945], ["O", 0.5954, 0.0164, 0.7218], ["P", 0.9415, 0.087, 0.7084], ["O", 0.3444, 0.7419, 0.9618], ["O", 0.5732, 0.3018, 0.6957], ["P", 0.9767, 0.7757, 0.8245], ["O", 0.618, 0.9835, 0.8867], ["O", 0.4538, 0.83, 0.6598], ["O", 0.8582, 0.3413, 0.6639], ["O", 0.8264, 0.2943, 0.9211], ["O", 0.8271, 0.7306, 0.8303], ["O", 0.5773, 0.4423, 0.9675], ["O", 0.6467, 0.7029, 0.6652], ["P", 0.3809, 0.0335, 0.6348], ["O", 0.3057, 0.3343, 0.6153], ["O", 0.7116, 0.3599, 0.6227], ["Y", 0.7969, 0.3441, 0.7686], ["P", 0.1405, 0.0706, 0.8351], ["O", 0.6406, 0.5138, 0.7241], ["P", 0.8315, 0.3358, 0.6332], ["P", 0.3849, 0.4189, 0.6404], ["O", 0.1598, 0.2934, 0.957], ["P", 0.5467, 0.8242, 0.8817], ["O", 0.6529, 0.4163, 0.7811], ["O", 0.1896, 0.3567, 0.8574], ["O", 0.4389, 0.1123, 0.6631], ["O", 0.7836, 0.6761, 0.6231], ["O", 0.9871, 0.4587, 0.9611], ["O", 0.7882, 0.4004, 0.7243], ["P", 0.1496, 0.4929, 0.7449], ["O", 0.7645, 0.4655, 0.8486], ["O", 0.6937, 0.9991, 0.9445], ["O", 0.0735, 0.9077, 0.8442], ["O", 0.1906, 0.6473, 0.664], ["P", 0.3113, 0.7503, 0.6473], ["O", 0.5506, 0.7722, 0.9161], ["O", 0.3027, 0.0953, 0.6201], ["O", 0.3681, 0.9104, 0.9215], ["P", 0.2579, 0.3239, 0.7692], ["O", 0.5322, 0.2788, 0.9252], ["O", 0.6048, 0.1391, 0.7669], ["O", 0.6818, 0.9598, 0.7656]]}, "structure_after_r2scan": {"lattice_angstrom": [[9.567, 5.524, 0.0], [-9.567, 5.524, 0.0], [0.0, 0.0, 48.096]], "sites_fractional": [["Ga", 0.9975, 0.4968, 0.5825], ["Ga", 0.1653, 0.8357, 0.5776], ["Ga", 0.0037, 0.0199, 0.5838], ["Ga", 0.1593, 0.3137, 0.5863], ["Ga", 0.3302, 0.6699, 0.5824], ["Ga", 0.3345, 0.1646, 0.5834], ["Ga", 0.4921, 0.4977, 0.5826], ["Ga", 0.6639, 0.832, 0.581], ["Ga", 0.5084, 0.0067, 0.5817], ["Ga", 0.6744, 0.3342, 0.5848], ["Ga", 0.8243, 0.6674, 0.5855], ["Ga", 0.8559, 0.1686, 0.5878], ["N", 0.1614, 0.667, 0.5695], ["N", 0.3357, 0.9985, 0.569], ["N", 0.1782, 0.1657, 0.5677], ["N", 0.3269, 0.5001, 0.5711], ["N", 0.498, 0.8349, 0.5698], ["N", 0.504, 0.3338, 0.5724], ["N", 0.6604, 0.6621, 0.5693], ["N", 0.8278, 0.9958, 0.5692], ["N", 0.6741, 0.1708, 0.5701], ["N", 0.8341, 0.5079, 0.5707], ["N", 0.9964, 0.8392, 0.5736], ["N", 0.0057, 0.3373, 0.5695], ["Ga", 0.1654, 0.6648, 0.5287], ["Ga", 0.3352, 0.0015, 0.5286], ["Ga", 0.1683, 0.1675, 0.5287], ["Ga", 0.331, 0.4987, 0.5302], ["Ga", 0.4999, 0.834, 0.5292], ["Ga", 0.5012, 0.3332, 0.5303], ["Ga", 0.6658, 0.6659, 0.5292], ["Ga", 0.8325, 0.0013, 0.5294], ["Ga", 0.6695, 0.1683, 0.5302], ["Ga", 0.8331, 0.5008, 0.5301], ["Ga", 0.9972, 0.8345, 0.5299], ["Ga", 0.0003, 0.3323, 0.5299], ["N", 0.0, 0.5, 0.5161], ["N", 0.1667, 0.8333, 0.5161], ["N", 0.0, 0.0, 0.5161], ["N", 0.1667, 0.3333, 0.5161], ["N", 0.3333, 0.6667, 0.5161], ["N", 0.3333, 0.1667, 0.5161], ["N", 0.5, 0.5, 0.5161], ["N", 0.6667, 0.8333, 0.5161], ["N", 0.5, 0.0, 0.5161], ["N", 0.6667, 0.3333, 0.5161], ["N", 0.8333, 0.6667, 0.5161], ["N", 0.8333, 0.1667, 0.5161], ["Ga", 0.0, 0.5, 0.4754], ["Ga", 0.1667, 0.8333, 0.4754], ["Ga", 0.0, 0.0, 0.4754], ["Ga", 0.1667, 0.3333, 0.4754], ["Ga", 0.3333, 0.6667, 0.4754], ["Ga", 0.3333, 0.1667, 0.4754], ["Ga", 0.5, 0.5, 0.4754], ["Ga", 0.6667, 0.8333, 0.4754], ["Ga", 0.5, 0.0, 0.4754], ["Ga", 0.6667, 0.3333, 0.4754], ["Ga", 0.8333, 0.6667, 0.4754], ["Ga", 0.8333, 0.1667, 0.4754], ["N", 0.1667, 0.6667, 0.4621], ["N", 0.3333, 1.0, 0.4621], ["N", 0.1667, 0.1667, 0.4621], ["N", 0.3333, 0.5, 0.4621], ["N", 0.5, 0.8333, 0.4621], ["N", 0.5, 0.3333, 0.4621], ["N", 0.6667, 0.6667, 0.4621], ["N", 0.8333, 1.0, 0.4621], ["N", 0.6667, 0.1667, 0.4621], ["N", 0.8333, 0.5, 0.4621], ["N", 0.0, 0.8333, 0.4621], ["N", 1.0, 0.3333, 0.4621], ["Ga", 0.1667, 0.6667, 0.4214], ["Ga", 0.3333, 1.0, 0.4214], ["Ga", 0.1667, 0.1667, 0.4214], ["Ga", 0.3333, 0.5, 0.4214], ["Ga", 0.5, 0.8333, 0.4214], ["Ga", 0.5, 0.3333, 0.4214], ["Ga", 0.6667, 0.6667, 0.4214], ["Ga", 0.8333, 1.0, 0.4214], ["Ga", 0.6667, 0.1667, 0.4214], ["Ga", 0.8333, 0.5, 0.4214], ["Ga", 0.0, 0.8333, 0.4214], ["Ga", 1.0, 0.3333, 0.4214], ["N", 0.0, 0.5, 0.4081], ["N", 0.1667, 0.8333, 0.4081], ["N", 0.0, 0.0, 0.4081], ["N", 0.1667, 0.3333, 0.4081], ["N", 0.3333, 0.6667, 0.4081], ["N", 0.3333, 0.1667, 0.4081], ["N", 0.5, 0.5, 0.4081], ["N", 0.6667, 0.8333, 0.4081], ["N", 0.5, 0.0, 0.4081], ["N", 0.6667, 0.3333, 0.4081], ["N", 0.8333, 0.6667, 0.4081], ["N", 0.8333, 0.1667, 0.4081], ["Ga", 0.0, 0.5, 0.3674], ["Ga", 0.1667, 0.8333, 0.3674], ["Ga", 0.0, 0.0, 0.3674], ["Ga", 0.1667, 0.3333, 0.3674], ["Ga", 0.3333, 0.6667, 0.3674], ["Ga", 0.3333, 0.1667, 0.3674], ["Ga", 0.5, 0.5, 0.3674], ["Ga", 0.6667, 0.8333, 0.3674], ["Ga", 0.5, 0.0, 0.3674], ["Ga", 0.6667, 0.3333, 0.3674], ["Ga", 0.8333, 0.6667, 0.3674], ["Ga", 0.8333, 0.1667, 0.3674], ["N", 0.1667, 0.6667, 0.3541], ["N", 0.3333, 1.0, 0.3541], ["N", 0.1667, 0.1667, 0.3541], ["N", 0.3333, 0.5, 0.3541], ["N", 0.5, 0.8333, 0.3541], ["N", 0.5, 0.3333, 0.3541], ["N", 0.6667, 0.6667, 0.3541], ["N", 0.8333, 1.0, 0.3541], ["N", 0.6667, 0.1667, 0.3541], ["N", 0.8333, 0.5, 0.3541], ["N", 0.0, 0.8333, 0.3541], ["N", 1.0, 0.3333, 0.3541], ["H", 0.3333, 1.0, 0.3329], ["H", 0.1667, 0.1667, 0.3329], ["H", 0.3333, 0.5, 0.3329], ["H", 0.5, 0.8333, 0.3329], ["H", 0.6667, 0.6667, 0.3329], ["H", 0.6667, 0.1667, 0.3329], ["H", 0.8333, 0.5, 0.3329], ["H", 0.0, 0.8333, 0.3329], ["H", 1.0, 0.3333, 0.3329], ["Ga", 1.0, 0.4981, 0.9987], ["Ga", 0.1695, 0.8348, 0.0009], ["Ga", 0.0046, 0.9993, 0.9993], ["Ga", 0.1687, 0.33, 0.9951], ["Ga", 0.3368, 0.6759, 0.9969], ["Ga", 0.3366, 0.167, 0.0012], ["Ga", 0.5086, 0.4958, 0.9994], ["Ga", 0.6609, 0.8265, 0.0015], ["Ga", 0.4994, 0.0017, 0.0027], ["Ga", 0.669, 0.3373, 0.9998], ["Ga", 0.8342, 0.6712, 0.0024], ["Ga", 0.8304, 0.166, 0.0038], ["N", 0.1656, 0.6631, 0.0125], ["N", 0.3321, 0.0011, 0.0153], ["N", 0.1668, 0.1674, 0.0124], ["N", 0.3368, 0.5021, 0.0085], ["N", 0.4996, 0.8344, 0.0144], ["N", 0.5027, 0.3298, 0.0155], ["N", 0.6643, 0.6634, 0.015], ["N", 0.8333, 0.9977, 0.0117], ["N", 0.667, 0.1672, 0.0146], ["N", 0.8365, 0.504, 0.0129], ["N", 0.0042, 0.8356, 0.0141], ["N", 0.0031, 0.3307, 0.0119], ["Ga", 0.1668, 0.6662, 0.0532], ["Ga", 0.3327, 0.0005, 0.0548], ["Ga", 0.1669, 0.1673, 0.0532], ["Ga", 0.3339, 0.5006, 0.0519], ["Ga", 0.499, 0.8328, 0.0543], ["Ga", 0.5004, 0.3328, 0.0547], ["Ga", 0.6656, 0.6653, 0.0547], ["Ga", 0.8335, 0.9989, 0.0539], ["Ga", 0.6657, 0.1668, 0.0548], ["Ga", 0.8338, 0.5004, 0.0537], ["Ga", 0.0013, 0.834, 0.0543], ["Ga", 0.0022, 0.3342, 0.0535], ["N", 0.0, 0.5, 0.0673], ["N", 0.1667, 0.8333, 0.0673], ["N", 0.0, 0.0, 0.0673], ["N", 0.1667, 0.3333, 0.0673], ["N", 0.3333, 0.6667, 0.0673], ["N", 0.3333, 0.1667, 0.0673], ["N", 0.5, 0.5, 0.0673], ["N", 0.6667, 0.8333, 0.0673], ["N", 0.5, 0.0, 0.0673], ["N", 0.6667, 0.3333, 0.0673], ["N", 0.8333, 0.6667, 0.0673], ["N", 0.8333, 0.1667, 0.0673], ["Ga", 0.0, 0.5, 0.108], ["Ga", 0.1667, 0.8333, 0.108], ["Ga", 0.0, 0.0, 0.108], ["Ga", 0.1667, 0.3333, 0.108], ["Ga", 0.3333, 0.6667, 0.108], ["Ga", 0.3333, 0.1667, 0.108], ["Ga", 0.5, 0.5, 0.108], ["Ga", 0.6667, 0.8333, 0.108], ["Ga", 0.5, 0.0, 0.108], ["Ga", 0.6667, 0.3333, 0.108], ["Ga", 0.8333, 0.6667, 0.108], ["Ga", 0.8333, 0.1667, 0.108], ["N", 0.1667, 0.6667, 0.1213], ["N", 0.3333, 1.0, 0.1213], ["N", 0.1667, 0.1667, 0.1213], ["N", 0.3333, 0.5, 0.1213], ["N", 0.5, 0.8333, 0.1213], ["N", 0.5, 0.3333, 0.1213], ["N", 0.6667, 0.6667, 0.1213], ["N", 0.8333, 1.0, 0.1213], ["N", 0.6667, 0.1667, 0.1213], ["N", 0.8333, 0.5, 0.1213], ["N", 0.0, 0.8333, 0.1213], ["N", 1.0, 0.3333, 0.1213], ["Ga", 0.1667, 0.6667, 0.162], ["Ga", 0.3333, 1.0, 0.162], ["Ga", 0.1667, 0.1667, 0.162], ["Ga", 0.3333, 0.5, 0.162], ["Ga", 0.5, 0.8333, 0.162], ["Ga", 0.5, 0.3333, 0.162], ["Ga", 0.6667, 0.6667, 0.162], ["Ga", 0.8333, 1.0, 0.162], ["Ga", 0.6667, 0.1667, 0.162], ["Ga", 0.8333, 0.5, 0.162], ["Ga", 0.0, 0.8333, 0.162], ["Ga", 1.0, 0.3333, 0.162], ["N", 0.0, 0.5, 0.1753], ["N", 0.1667, 0.8333, 0.1753], ["N", 0.0, 0.0, 0.1753], ["N", 0.1667, 0.3333, 0.1753], ["N", 0.3333, 0.6667, 0.1753], ["N", 0.3333, 0.1667, 0.1753], ["N", 0.5, 0.5, 0.1753], ["N", 0.6667, 0.8333, 0.1753], ["N", 0.5, 0.0, 0.1753], ["N", 0.6667, 0.3333, 0.1753], ["N", 0.8333, 0.6667, 0.1753], ["N", 0.8333, 0.1667, 0.1753], ["Ga", 0.0, 0.5, 0.216], ["Ga", 0.1667, 0.8333, 0.216], ["Ga", 0.0, 0.0, 0.216], ["Ga", 0.1667, 0.3333, 0.216], ["Ga", 0.3333, 0.6667, 0.216], ["Ga", 0.3333, 0.1667, 0.216], ["Ga", 0.5, 0.5, 0.216], ["Ga", 0.6667, 0.8333, 0.216], ["Ga", 0.5, 0.0, 0.216], ["Ga", 0.6667, 0.3333, 0.216], ["Ga", 0.8333, 0.6667, 0.216], ["Ga", 0.8333, 0.1667, 0.216], ["N", 0.1667, 0.6667, 0.2293], ["N", 0.3333, 1.0, 0.2293], ["N", 0.1667, 0.1667, 0.2293], ["N", 0.3333, 0.5, 0.2293], ["N", 0.5, 0.8333, 0.2293], ["N", 0.5, 0.3333, 0.2293], ["N", 0.6667, 0.6667, 0.2293], ["N", 0.8333, 1.0, 0.2293], ["N", 0.6667, 0.1667, 0.2293], ["N", 0.8333, 0.5, 0.2293], ["N", 0.0, 0.8333, 0.2293], ["N", 1.0, 0.3333, 0.2293], ["H", 0.3333, 1.0, 0.2505], ["H", 0.1667, 0.1667, 0.2505], ["H", 0.3333, 0.5, 0.2505], ["H", 0.5, 0.8333, 0.2505], ["H", 0.6667, 0.6667, 0.2505], ["H", 0.6667, 0.1667, 0.2505], ["H", 0.8333, 0.5, 0.2505], ["H", 0.0, 0.8333, 0.2505], ["H", 1.0, 0.3333, 0.2505], ["P", 0.2297, 0.3671, 0.9298], ["Y", 0.0103, 0.3051, 0.8277], ["O", 0.0235, 0.4383, 0.7664], ["O", 0.9899, 0.9992, 0.7224], ["P", 0.9021, 0.8387, 0.9461], ["Y", 0.0804, 0.4194, 0.679], ["O", 0.6295, 0.7738, 0.8691], ["O", 0.0293, 0.2266, 0.6993], ["O", 0.469, 0.0087, 0.9656], ["P", 0.7002, 0.4563, 0.7076], ["O", 0.8305, 0.5265, 0.937], ["P", 0.3385, 0.8772, 0.9512], ["O", 0.9476, 0.4129, 0.8591], ["O", 0.205, 0.1398, 0.8614], ["O", 0.9813, 0.6474, 0.8406], ["O", 0.1889, 0.8521, 0.7431], ["O", 0.3063, 0.6973, 0.6189], ["O", 0.1887, 0.252, 0.906], ["Y", 0.6207, 0.5716, 0.8592], ["O", 0.9862, 0.0953, 0.8366], ["P", 0.5445, 0.4807, 0.7891], ["O", 0.8784, 0.1348, 0.7412], ["O", 0.3914, 0.4077, 0.9348], ["O", 0.1714, 0.0702, 0.8092], ["O", 0.4192, 0.9098, 0.7632], ["O", 0.8004, 0.0086, 0.6946], ["O", 0.402, 0.3694, 0.7744], ["O", 0.3572, 0.7918, 0.7161], ["O", 0.5154, 0.5536, 0.6246], ["P", 0.466, 0.3294, 0.9466], ["O", 0.0146, 0.1591, 0.6076], ["O", 0.5134, 0.5069, 0.8178], ["O", 0.4997, 0.0387, 0.6198], ["O", 0.8367, 0.7253, 0.7482], ["P", 0.4278, 0.2416, 0.6799], ["O", 0.1683, 0.1883, 0.7595], ["O", 0.7288, 0.3062, 0.9659], ["O", 0.4651, 0.3569, 0.6554], ["O", 0.9727, 0.7893, 0.9253], ["O", 0.0016, 0.7886, 0.7981], ["O", 0.2495, 0.4454, 0.7521], ["O", 0.8846, 0.9754, 0.7795], ["P", 0.2955, 0.8069, 0.7426], ["O", 0.8035, 0.1983, 0.6224], ["O", 0.7961, 0.8634, 0.929], ["P", 0.8885, 0.631, 0.9096], ["O", 0.8211, 0.7223, 0.9668], ["O", 0.997, 0.6173, 0.8958], ["O", 0.5936, 0.6171, 0.7707], ["O", 0.2414, 0.665, 0.7601], ["O", 0.0032, 0.9748, 0.9608], ["P", 0.8301, 0.0679, 0.7711], ["P", 0.5698, 0.0276, 0.7541], ["O", 0.4057, 0.3788, 0.875], ["O", 0.3575, 0.2039, 0.9639], ["P", 0.6856, 0.6646, 0.7428], ["O", 0.2233, 0.4913, 0.9231], ["O", 0.8771, 0.4257, 0.8131], ["O", 0.9755, 0.4605, 0.6201], ["O", 0.6322, 0.7489, 0.7283], ["Y", 0.596, 0.1099, 0.9181], ["O", 0.1901, 0.3513, 0.8001], ["O", 0.3029, 0.4614, 0.6599], ["P", 0.6549, 0.8597, 0.9387], ["O", 0.271, 0.881, 0.6432], ["O", 0.3917, 0.7589, 0.8734], ["Y", 0.5812, 0.8563, 0.6975], ["O", 0.8558, 0.1874, 0.7902], ["O", 0.6566, 0.817, 0.6192], ["O", 0.7627, 0.5355, 0.6823], ["O", 0.1254, 0.5156, 0.7184], ["O", 0.2016, 0.8644, 0.9632], ["O", 0.7597, 0.6232, 0.8981], ["P", 0.878, 0.4787, 0.843], ["P", 0.2501, 0.2921, 0.8736], ["O", 0.6088, 0.7718, 0.9654], ["Y", 0.0547, 0.9423, 0.763], ["P", 0.8477, 0.3977, 0.9444], ["P", 0.666, 0.704, 0.636], ["O", 0.2885, 0.1876, 0.6909], ["O", 0.5896, 0.0304, 0.7234], ["P", 0.9298, 0.0864, 0.7126], ["O", 0.3409, 0.7451, 0.9616], ["O", 0.5553, 0.3044, 0.6991], ["P", 0.9474, 0.7587, 0.8273], ["O", 0.6153, 0.988, 0.8858], ["O", 0.4477, 0.8193, 0.6606], ["O", 0.8633, 0.3504, 0.6642], ["O", 0.8237, 0.301, 0.9208], ["O", 0.7965, 0.7118, 0.8315], ["O", 0.572, 0.446, 0.9668], ["O", 0.648, 0.7132, 0.666], ["P", 0.3817, 0.0363, 0.6362], ["O", 0.3068, 0.3386, 0.6155], ["O", 0.7129, 0.3626, 0.6231], ["Y", 0.7927, 0.3621, 0.7717], ["P", 0.0974, 0.0543, 0.8359], ["O", 0.6225, 0.5192, 0.7261], ["P", 0.8353, 0.3418, 0.6335], ["P", 0.3835, 0.4228, 0.6411], ["O", 0.154, 0.2893, 0.9574], ["P", 0.5384, 0.8269, 0.8812], ["O", 0.6463, 0.4313, 0.7848], ["O", 0.1723, 0.3519, 0.8596], ["O", 0.4475, 0.1235, 0.6632], ["O", 0.7802, 0.6796, 0.6234], ["O", 0.9863, 0.4598, 0.961], ["O", 0.7753, 0.4111, 0.7272], ["P", 0.1504, 0.5098, 0.7489], ["O", 0.7373, 0.4512, 0.8529], ["O", 0.6951, 0.0095, 0.9446], ["O", 0.0359, 0.8962, 0.8465], ["O", 0.1822, 0.6436, 0.6642], ["P", 0.3046, 0.7498, 0.6484], ["O", 0.545, 0.7817, 0.9169], ["O", 0.3037, 0.0962, 0.6206], ["O", 0.3672, 0.9169, 0.9215], ["P", 0.242, 0.3264, 0.7733], ["O", 0.5311, 0.2819, 0.9253], ["O", 0.5994, 0.1613, 0.7674], ["O", 0.6637, 0.9723, 0.7685]]}, "definitions": "The barrier for holes is the channel's valence edge less the insulator's, and that for electrons is the insulator's conduction edge less the channel's. By our own rule, the glass's valence edge passes over one filled level for every 20 anions, which in oxides usually puts it 0.2 to 0.7 eV under the highest, and with nitrogen can put it further. Its conduction edge passes over up to as many empty levels that are spread over fewer than ten atoms.", "run_times": ["r²SCAN and HSE06 on the channel's crystal (4 atoms): 11 s on 16 vCPUs (Intel Xeon).", "melt, quench and vibrations of the glass with PET-MAD, 6 runs (112 atoms): 2,803 to 3,543 s each on 4 vCPUs (AMD EPYC).", "r²SCAN relaxation of the glass in the DFT code, 6 runs (112 atoms): 217 to 678 s each on 16 vCPUs (AMD EPYC).", "levels of the glass in the DFT code, once with HSE06 and twice with dielectric-dependent PBE0, 6 runs (112 atoms): 293 to 518 s each on 16 vCPUs (AMD EPYC, Intel Xeon).", "melt and quench of the insulator on the channel with PET-MAD, 10 runs (289 atoms): 969 to 1,765 s each on 16 vCPUs (AMD EPYC, Intel Xeon).", "r²SCAN relaxation of the stack in the DFT code, 10 runs (379 atoms): 657 to 1,881 s each on 16 vCPUs (Intel Xeon)."]}